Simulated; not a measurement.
{"formula": "TlSeS2", "space_group": "P1", "property": "effective masses", "method": {"name": "r²SCAN+rVV10 without spin–orbit coupling or phonons, as the bare bands' conductivity masses, averaged over each edge's carriers at 300 K", "program": "The DFT code and BoltzTraP2 26.3.1", "known_error": "In our tests against HSE06 with spin–orbit coupling, r²SCAN's mean masses were 8% off for the electrons of 12 semiconductors and 13% off for the holes of nine, which were mostly too light."}, "notes": ["A carrier's mass is the harmonic mean over directions.", "The distance to the next band is the least at one k-point, among the states within 0.1 eV of the edge.", "Spin–orbit coupling on its heavy atoms can change the masses markedly.", "Coordinates of k are in the reciprocal axes of the conventional cell.", "The remaining notes are on the crystal's structure and ground state.", "Without spin–orbit coupling, a narrow gap in r²SCAN+rVV10 of a compound of Sb, Te, Hg or Tl can be too wide as well as too narrow."], "caution": "The crystal's structure or ground state is in some doubt; see the notes after the results.", "values": {"electron_mass_mₑ": 0.59, "electron_masses_by_direction_mₑ": {"at 2° from [10−1]": 0.34, "at 21° from [011]": 0.7, "at 14° from [1−11]": 1.4}, "electron_density_of_states_mass_mₑ": 0.66, "effective_density_of_conduction_states_at_300_K_per_cm3": 1.3e+19, "conduction_bottom_at": "zone-boundary point k = (0, 0.5, −0.5)", "distance_to_the_next_conduction_band_eV": 1.08, "hole_mass_mₑ": 1.0, "hole_masses_by_direction_mₑ": {"at 7° from the normal to the ab plane": 0.62, "at 15° from a": 1.1, "at 7° from b": 2.2}, "hole_density_of_states_mass_mₑ": 1.1, "effective_density_of_valence_states_at_300_K_per_cm3": 3e+19, "valence_top_at": "Γ", "distance_to_the_next_valence_band_eV": 0.54}, "structure": {"cell": {"a": 5.847, "b": 6.327, "c": 6.887, "alpha": 88.32, "beta": 64.7, "gamma": 77.79}, "sites": [["Tl", "1a", 0, 0, 0], ["Tl", "1a", 0.4476, 0.4327, 0.3764], ["Se", "1a", 0.0538, 0.5473, 0.1681], ["Se", "1a", 0.6244, 0.8063, 0.8377], ["S", "1a", 0.3147, 0.915, 0.5013], ["S", "1a", 0.3651, 0.3594, 0.8702], ["S", "1a", 0.661, 0.8983, 0.5135], ["S", "1a", 0.7074, 0.4423, 0.8284]], "relaxed_in": "r²SCAN+rVV10", "starting_structure": "a calculated one from the Alexandria database"}, "ground_state": {"method": "r²SCAN+rVV10", "program": "dft", "energy_above_hull_meV_per_atom": 71, "magnetic_order": "none"}, "notes_on_the_results": {"notes": ["The remaining notes are on the crystal's structure and ground state.", "The crystal's strongest bonds, judged by their lengths, formed layers before its relaxation, and now form a three-dimensional network."]}, "run_times": {"this_property": ["r²SCAN+rVV10 single point with band energies, 5 runs (8 atoms, 120 k-points): from 15 s (bands at 262 k-points) to 23 s (bands at 320 k-points) on 16 vCPUs (Intel Xeon), summing to 93 s.", "BoltzTraP2, band interpolation and Boltzmann transport (8 atoms, 3 bands, 651 irreducible k-points): 8 s on 4 vCPUs (AMD EPYC).", "Together these used 25 vCPU-minutes."]}}